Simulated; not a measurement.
{"material": "amorphous Si₆₈B₁₇Al₉Ba₆ oxynitride with 21% N", "nominal_atomic_percent": {"Al": 3.41, "B": 6.44, "Ba": 2.27, "N": 13.04, "O": 49.05, "Si": 25.78}, "how_its_cells_were_made": "The learned potential PET-MAD-S 1.6 cooled 6 melts of about 99 atoms (starting temperature 3800 to 4500 K) at 110 to 120 K/ps, with its pressure corrected to DFT's, to 45% of their starting temperature, and then to 300 K in a few ps. VASP, in r²SCAN+rVV10 without spin, then relaxed each glass's atoms and volume at 0 K. Springs kept the hot anions from pairing. So fast a quench leaves more disorder than a real glass has, and the composition may really crystallise or unmix.", "caution": "Some of these results are doubtful; see the notes after them.", "cell": "Number 2 of 6. One cell's values scatter about the glass's.", "atoms_in_the_cell": {"Al": 4, "B": 7, "Ba": 2, "N": 13, "O": 49, "Si": 25}, "structure": {"method": "A learned potential's quench, last relaxed in r²SCAN+rVV10 by our DFT code.", "cubic_cell_side_angstrom": 11.061, "positions_angstrom": {"Al": [[7.5, 11.02, 6.37], [1.11, 10.84, 7.14], [9.63, 9.99, 4.19], [3.16, 9.34, 3.12]], "B": [[2.08, 10.09, 9.42], [5.18, 3.09, 4.97], [0.04, 3.64, 1.51], [4.74, 6.22, 8.85], [7.55, 5.97, 2.31], [9.24, 7.32, 10.93], [0.52, 1.98, 8.12]], "Ba": [[4.65, 9.64, 6.81], [1.37, 5.01, 10.2]], "N": [[2.49, 6.05, 4.02], [1.62, 9.07, 10.08], [6.23, 3.2, 6.02], [6.25, 9.28, 1.25], [10.74, 2.06, 4.87], [10.78, 1.03, 7.58], [8.72, 8.33, 0.44], [1.55, 2.69, 8.5], [9.63, 7.22, 7.34], [4.14, 7.84, 2.58], [10.39, 3.82, 0.34], [2.47, 0.01, 8.51], [2.09, 9.72, 1.67]], "O": [[9.69, 6.18, 10.46], [0.53, 7.01, 5.62], [6.45, 10.82, 5.01], [7.88, 0.23, 0.57], [10.44, 10.49, 0.88], [1.83, 0.75, 5.87], [1.37, 6.83, 8.06], [6.5, 5.08, 2.45], [1.91, 3.5, 5.31], [2.93, 7.73, 6.28], [3.8, 5.16, 1.88], [7.45, 7.3, 2.68], [1.1, 1.08, 1.35], [6.3, 3.15, 8.77], [7.37, 7.0, 6.47], [0.01, 10.48, 3.36], [1.47, 3.57, 1.49], [2.11, 1.77, 3.52], [3.52, 5.61, 8.99], [3.58, 2.24, 10.04], [4.18, 2.01, 7.55], [8.66, 2.39, 6.66], [9.09, 8.62, 5.05], [3.1, 5.29, 6.57], [5.95, 5.76, 9.2], [5.59, 6.56, 0.63], [8.64, 4.86, 5.76], [9.12, 0.13, 5.53], [5.45, 0.87, 0.06], [9.33, 1.3, 2.52], [3.97, 8.54, 0.0], [2.07, 7.03, 1.14], [5.31, 3.7, 0.43], [7.7, 9.49, 7.16], [4.94, 1.89, 4.4], [8.7, 5.54, 1.72], [6.48, 0.83, 7.48], [4.17, 10.49, 3.93], [8.56, 9.85, 2.64], [10.57, 3.61, 2.78], [4.4, 4.14, 4.61], [3.66, 2.04, 1.56], [7.73, 4.39, 10.65], [8.19, 4.97, 8.23], [4.49, 7.34, 8.05], [1.96, 8.76, 4.2], [6.16, 0.62, 2.52], [8.27, 2.93, 4.13], [0.47, 9.23, 7.09]], "Si": [[2.96, 1.74, 8.63], [5.31, 5.08, 1.32], [3.07, 6.52, 2.44], [9.11, 4.83, 0.31], [6.35, 11.01, 1.06], [5.81, 2.29, 7.47], [4.57, 2.24, 0.25], [9.12, 0.02, 1.56], [8.51, 5.93, 6.98], [5.43, 0.42, 3.94], [0.23, 7.62, 7.1], [6.99, 4.54, 9.22], [2.95, 4.72, 5.07], [9.73, 2.49, 3.54], [5.03, 8.05, 1.14], [1.42, 2.01, 4.93], [7.89, 3.43, 5.64], [1.96, 7.4, 4.97], [2.98, 6.59, 7.55], [8.46, 8.25, 6.48], [2.38, 8.59, 0.45], [7.76, 8.6, 1.75], [9.9, 1.45, 6.19], [2.12, 2.15, 1.97], [0.7, 10.63, 1.87]]}}, "density": {"method": "The volume that VASP's r²SCAN+rVV10 gave after the learned potential's quench.", "known_error": "It was 4% from the measured density (root mean square) in 45 oxide glasses and dense films.", "g_per_cm3": 2.61}, "thermal_conductivity": {"method": "Calculated by the harmonic theory of Allen and Feldman, in r²SCAN+rVV10 without spin, by our plane-wave PAW DFT code. That relaxed the cell's atoms again at its volume, to 0.003 eV/Å, and found its force constants by perturbation theory, at 500 eV and Γ. They were interpolated to 4×4×4 wavevectors, with the long-ranged forces of the Born charges. A mode's diffusivity sums its couplings to the others by the heat flux, and we gave that sum's delta function a Gaussian's standard deviation of 1.6 meV, which is four spacings of the lower half of the modes. The modes have Bose–Einstein statistics, and the structure is frozen at every temperature. Anharmonicity, the long free paths of sound waves, any electrons' heat and a film's interfaces are left out.", "known_error": "It usually reads low, and it failed its check on films. For about 55 bulk oxide glasses at room temperature, it gave a median 0.8 of the measured value, and 0.65 to 1.1 for eight in ten. About a quarter of those were measured as diffusivities, which we multiplied by our own heat capacities. For 19 oxide and nitride films the median was 0.8 too, but that range was 0.5 to 1.6, and it predicted the changes between one laboratory's films no better than assuming none. In–Zn and In–Ga–Zn oxides read 0.45 to 0.75, and no oxide of Hf or Zr could be checked. Other temperatures are nearly unchecked, and the cold values can be much lower still, as Si₃N₄'s was at 100 K.", "at_300_k_w_per_m_k": 0.81, "along_x_y_and_z_at_300_k_w_per_m_k": [0.865, 0.972, 0.593], "by_temperature_w_per_m_k": {"100 K": 0.38, "150 K": 0.542, "200 K": 0.658, "250 K": 0.745, "300 K": 0.81, "400 K": 0.901, "500 K": 0.957, "600 K": 0.994}}, "dielectric_response": {"method": "Perturbation theory in r²SCAN+rVV10 by our DFT code, on a shifted 2×2×2 mesh, with the ions' part from the harmonic modes at Γ. One soft mode can dominate that part in a cell.", "known_error": "These weren't themselves checked against measurements. In 356 oxide cells both constants were a median 2% above those of a method in VASP, whose static constant erred by about 25% against measured oxides. That one was 1.6 to 1.8 times too high for five of nine films with much La or Zr, and only 0.4 to 0.6 of the four highest measured constants, those of Nb₂O₅, SrTa₂O₆, LaLuO₃ and a bismuth borate.", "electronic_dielectric_constant": 2.55, "static_dielectric_constant": 5.49, "mean_born_charges_e": {"Al": 2.63, "B": 1.88, "Ba": 2.69, "N": -1.95, "O": -1.7, "Si": 3.19}}, "notes_on_the_results": {"caution": ["In this cell, as last relaxed in r²SCAN+rVV10 by our DFT code, boron has only two neighbours within 2 Å at 3 of 7 sites. The learned potential's fast quench often leaves such atoms, which a real glass needn't have. In r²SCAN+rVV10, cells with them typically have a harmonic mode at 1,800 to 2,100 cm⁻¹, which cells without them lack."]}, "run_times": ["r²SCAN+rVV10 relaxation, perturbation theory with a field and Allen–Feldman sums in our DFT code (100 atoms): 419 s on 16 vCPUs (AMD EPYC)."]}